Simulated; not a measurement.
{"formula": "CdP2", "space_group": "P4_32_12", "property": "point defect", "of": {"defect": "N on P's site", "site": ["P", "8b", 0.0202, 0.0231, 0.626]}, "method": {"name": "HSE06 supercell at one k-point, with the atoms held where r²SCAN left them after a search in PBEsol, and corrected for its size", "program": "VASP 6.6.1, with our DFT code for the band gap and the permittivities, and pydefect 0.10.1 for the correction", "known_error": "This sort of defect wasn't checked systematically, but donors' levels deeper than 0.1 eV were 0.3 eV from measured ones on average, and anion vacancies' 0.5 eV."}, "notes": ["An electron that might trap itself beside it wasn't sought. Only the nearest neighbours are listed, so longer bonds may be left out.", "The remaining notes are on the crystal's structure and ground state.", "The gap in r²SCAN is typically 20 to 30% too narrow, by our tests."], "caution": "Some of these results are doubtful; see the notes after them.", "values": {"host_band_gap_eV": 2.14, "stable_charges": [1, 0], "transition_levels": [{"charges": "+1/0", "above_valence_band_eV": 0.06, "below_conduction_band_eV": 2.09}]}, "structure": {"cell": {"a": 5.317, "c": 19.838}, "sites": [["Cd", "8b", 0.1264, 0.3477, 0.2016], ["P", "8b", 0.0202, 0.0231, 0.626], ["P", "8b", 0.1925, 0.7147, 0.4348]], "relaxed_in": "r²SCAN", "starting_structure": "a calculated one from the Materials Project"}, "ground_state": {"method": "r²SCAN", "program": "our DFT code", "energy_above_hull_meV_per_atom": 0, "magnetic_order": "none"}, "notes_on_the_results": {"notes": ["Charges from +2 to −2 were calculated, in a supercell of 96 atoms whose images lie 10.6 Å apart. There, at one mean-value k-point, away from Γ, VASP relaxed 17 defect structures with PBEsol, and then, with r²SCAN, the best at each charge that the defect held. A relaxation stops, often at its first step in the second functional, once it is predicted to gain under 4 meV more in the first or 8 meV in the second, and that gain is counted. One that runs out of steps may have up to 50 meV left. The size correction (after Kumagai and Oba) uses a static permittivity of 10.4 to 10.8 by axis. Of two sites it is on the one that is lowest at a charge of 0, by 0.16 eV in PBEsol. Its other charges were started only there, and on another site its levels may differ.", "VASP then ran HSE06 on four of the defect's structures and on the perfect cell, with the atoms held. Those are the states that were stable in r²SCAN or might become so, and the hybrid hasn't tested any other charge. The valence-band top is the perfect cell's highest level, moved by r²SCAN's step from its k-point to the true top, and the gap of 2.1 eV is HSE06's by our DFT code.", "As the Fermi level rises through the gap, the defect's charge goes from +1 to 0. (+1/0) lies 0.06 eV above the valence-band top and 2.09 eV below the conduction-band bottom. No negative state was found to be stable in the gap (though the crossing (0/−1) lies only 0.09 eV inside the conduction band).", "Counting from the valence-band top, the study from r²SCAN's energies, in the same gap, has (+1/0) at 0.12 eV.", "At a charge of 0, it has 2 P at 1.74 to 1.78 Å and 2 Cd at 2.47 to 2.51 Å, where P had 2 P at 2.17 to 2.22 Å and 2 Cd at 2.60 Å. At a charge of +1, with one unpaired electron and 56% of the atoms' spin on one N and one P, it has 2 P at 1.70 Å and 1 Cd at 2.43 Å, where P had 2 P at 2.17 to 2.22 Å and 2 Cd at 2.60 Å (of which 1 Cd is now 3.55 Å away), and lies 0.6 Å off the site.", "The level (+1/0) lies so near the valence-band top that the charge +1 may not be stable."]}, "run_times": {"this_property": ["Our DFT code, r²SCAN single point (24 atoms, 18 k-points): 18 s on 4 vCPUs (AMD EPYC).", "Our DFT code, HSE06 single point with band energies (24 atoms, 18 k-points, bands at 4 k-points): 2.9 min on 16 vCPUs (AMD EPYC).", "Our DFT code, r²SCAN single point with band energies (24 atoms, 36 k-points, bands at 4 k-points): 22 s on 4 vCPUs (AMD EPYC).", "Our DFT code, r²SCAN DFPT Γ-point phonons, permittivity and Born charges with their ground state (24 atoms, 32 k-points, further k-points of its own for the field's response): 2.2 min on 16 vCPUs (AMD EPYC).", "pydefect, finite-size charge corrections, 21 runs: 2 to 3 s each on 4 vCPUs (AMD EPYC), summing to 56 s.", "Its runs, timed or not, include those on the perfect crystal, and the semilocal search for the defect's structures."]}}